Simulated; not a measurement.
{"formula": "ScHfRuRh", "space_group": "P4mm", "property": "optical response and colour of a metal", "method": {"name": "r²SCAN", "program": "dft", "known_error": "In our tests on 21 metals, its reflectance near 633 nm missed the measured one by 4 percentage points in the median, but by 19 to 28 in copper, TiN and AuAl₂, and in an earlier test by 38 in VN."}, "notes": ["The spectrum is that of independent particles, without local fields or spin–orbit coupling. The free electrons' damping isn't calculated, but taken as 0.1 eV. The transitions between bands are smeared by 0.1 eV, and their lifetimes, which would smooth peaks and dips, are left out.", "A reflectance is a flat surface's at normal incidence, and the colour is that of its mirror reflection in daylight. They and ε are means over polarisations. The film is free-standing and has that mean ε, and the sunlight is AM1.5G. The sphere is far smaller than the wavelength, and a value for a range is a mean over photon energy. The dip is the lowest clear local minimum from 390 to 750 nm, and its place is only rough.", "The lowest plasmon is taken as the first energy at which ε₁ rises through zero with an ε₂ under 2, or under 5 if that zero is sharp. The strongest peak of energy loss can lie far higher. Over 8 eV ε₁ often grazes zero, so the plasmon can be many eV wide, and another zero could have counted. Its energy hasn't been tested against measurement."], "values": {"unscreened_plasma_energy_of_free_electrons_eV": 3.69, "least_unscreened_plasma_energy_over_polarisations_eV": 3.22, "polarisation_of_plasmon_and_onset": "across c", "lowest_plasmon_eV": 12.52, "interband_onset_eV": null, "reflectance_percent": {"450 nm": 38, "550 nm": 44, "633 nm": 52, "650 nm": 54}, "permittivity_at_633_nm": {"ε1": -1.9, "ε2": 15}, "dip_in_reflectance": {"wavelength_nm": 430, "reflectance_percent": 38}, "interband_ε2": {"0.5 eV": 61, "0.75 eV": 43, "1 eV": 39, "1.25 eV": 34, "1.5 eV": 28, "2 eV": 14, "3 eV": 11, "5 eV": 14}, "plasmonic_quality_−ε1/ε2_at_633_nm": 0.13, "colour_CIELAB": {"L*": 73, "a*": 3, "b*": 7, "C*": 8}, "sunlight_absorbed_by_an_opaque_piece_percent": 45, "daylight_through_a_10_nm_film_percent": 33, "width_of_hyperbolic_range_eV": 0.0, "absorption_of_a_small_sphere_in_water_um2_per_um3": {"400 to 700 nm": 15, "700 to 1350 nm": 5.0}, "mean_interband_ε2_from_800_to_2500_nm": 40}, "structure": {"cell": {"a": 3.231, "c": 6.426}, "sites": [["Sc", "1a", 0, 0, 0], ["Hf", "1a", 0, 0, 0.4923], ["Ru", "1b", 0.5, 0.5, 0.2525], ["Rh", "1b", 0.5, 0.5, 0.7432]], "relaxed_in": "r²SCAN", "starting_structure": "a calculated one from the Alexandria database"}, "ground_state": {"method": "r²SCAN", "program": "dft", "energy_above_hull_meV_per_atom": 33, "magnetic_order": "none"}, "notes_on_the_results": {"notes": ["The free electrons' plasma energy is 3.69 eV (3.9 across c and 3.2 along c). The plasmon is given for light polarised across c, where the crystal conducts best. That polarisation's ε₁ first rises through zero at 0.96 eV, but with an ε₂ of 32 that is too damped to count as a plasmon. The lowest zero that is sharp, or has little loss, is the plasmon at 12.52 eV.", "Up to 8 eV, the mean ε₂ of the transitions between bands has a local peak of 21 at 4.3 eV. For light polarised across c, the ε₂ of the transitions between bands is already over 1 at 0.3 eV, the lowest energy that is looked at, so no onset is given. A clear window, in which it stays under 1 just above the plasmon, is looked for only where the plasmon lies under 5 eV.", "Between 0.5 and 5 eV, a small sphere of it in water absorbs with its most prominent peak at 2.68 eV, where its cross-section for each volume is 17 μm² per μm³ and ε is 3.9 + 12i for the polarisation that absorbs most. By 5 eV that cross-section has risen further, to 38. The sphere's plasmon needs ε₁ near −3.5 and a small ε₂.", "From 0.41 eV to 0.95 eV, ε₁ is negative for one polarisation and positive for another, and that is the widest of several such stretches. But to count as hyperbolic it has to be larger in size than ε₂ in both, and no such range is 0.05 eV wide. Within that stretch it comes nearest at 0.68 eV, where ε is −24 + 49i across c and 20 + 59i along c."]}, "run_times": {"this_property": ["r²SCAN single point with independent-particle optics (4 atoms, 968 k-points, 484-point k-mesh for the optics, 77 bands, k·p interpolation between the k-points): 50 s on 4 vCPUs (AMD EPYC)."]}}